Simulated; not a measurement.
{"formula": "Rh2TaIn", "space_group": "I4/mmm", "property": "orbital make-up of the electronic states", "method": {"name": "r²SCAN, with Löwdin's projections of the states", "program": "our DFT code", "known_error": "In our tests on 61 crystals, our DFT code and VASP agreed within 0.05 eV on a centre and 1 point on a share nine times in ten, but another choice of orbitals often changes a share by 10 to 60% of itself, and typically moves a centre by 0.1 eV, or by 0.3 for an early metal's d and 0.7 for a metal's p."}, "notes": ["Our DFT code projects the states on free atoms' orbitals, made orthogonal by Löwdin's method, and our own script averages over energy, so counts and shares are approximate.", "A shell's centre is the mean energy of the middle 80% of its filled states, over all its element's atoms, and its marks are the means around their 10% and 90% points. Its count includes its share of the bonds, so a formally empty shell has one too.", "Energies are from the Fermi level, and states are counted down to −12 eV, or −17 for Ta 5d, In 5s and In 5p. A shell may have gaps between its marks, so its centre is a mean and needn't be a level. Weight in a distant band can pull a mark far out, and the centre too.", "Densities of states are of both spins, and are converged to about 5%, except beside narrow peaks and in dips. Those at the Fermi level are averaged over about 0.1 eV, so beside a steep edge they take in its tail.", "The rest of the states lies in shells that aren't named, such as most elements' outer s, or in no orbital, as between the atoms. Most metals' empty p shells aren't projected on, so their neighbours' counts and shares take in part of that weight.", "These states are calculated without spin–orbit coupling, which would split In 5p and Ta 5d."], "values": {"filled_shells": {"Rh 4d": {"electrons_per_atom": 8.3, "centre_eV": -3.31, "lower_mark_eV": -5.1, "upper_mark_eV": -1.7}, "Ta 5d": {"electrons_per_atom": 3.7, "centre_eV": -3.43, "lower_mark_eV": -6.0, "upper_mark_eV": -1.0}, "In 5s": {"electrons_per_atom": 1.1, "centre_eV": -7.32, "lower_mark_eV": -9.0, "upper_mark_eV": -2.5}, "In 5p": {"electrons_per_atom": 2.3, "centre_eV": -4.05, "lower_mark_eV": -6.5, "upper_mark_eV": -1.2}}, "states_at_the_fermi_level_per_eV_per_atom": 0.42, "mean_states_per_eV_per_atom_in_ranges_from_the_fermi_level": {"−1.5 to 0 eV": 0.35, "−0.3 to 0 eV": 0.22, "0 to 0.3 eV": 0.71, "0 to 1.5 eV": 0.87}, "shares_at_the_fermi_level_percent": {"Rh 4d": 48, "Ta 5d": 38, "In 5p": 10, "the rest": 3}, "states_at_the_fermi_level_per_eV_per_atom_of_its_element": {"Rh 4d": 0.41, "Ta 5d": 0.65, "In 5s": 0.003, "In 5p": 0.17}}, "structure": {"cell": {"a": 4.162, "c": 7.373}, "sites": [["Rh", "4d", 0, 0.5, 0.25], ["Ta", "2a", 0, 0, 0], ["In", "2b", 0, 0, 0.5]], "relaxed_in": "r²SCAN", "starting_structure": "a calculated one from the Alexandria database"}, "ground_state": {"method": "r²SCAN", "program": "our DFT code", "energy_above_hull_meV_per_atom": 0, "magnetic_order": "none"}, "notes_on_the_results": {"notes": ["Within 1.5 eV of the Fermi level the density of states, per eV and atom and averaged over about 0.1 eV, is highest (1.44) at +1.20 eV. It stays above half of that from +0.88 to +1.43 eV. Within 1.5 eV of the Fermi level it is lowest (0.21) at −0.20 eV."]}, "run_times": {"this_property": ["Our DFT code, r²SCAN single point with density of states (4 atoms, 10×10×10 k-mesh, 18×18×18 k-mesh for the density of states): 50 s on 4 vCPUs (Intel Xeon)."]}}